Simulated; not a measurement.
{"reaction": "[CrCl(H₂O)₅]²⁺ + Cl⁻ ⇌ [CrCl₂(H₂O)₄]⁺ + H₂O", "what": "Binding of Cl⁻, to give Cr(III) with 2 × chloride, at a net charge of +1", "ligand": {"name": "chloride", "as_a_neutral_molecule": "HCl", "SMILES_without_its_movable_protons,_and_with_its_donors_numbered": "[Cl-:1]"}, "about": "An equilibrium in water at 25 °C and infinite dilution, of the sort that decides what wet etches, cleans and polishes dissolve and keep in solution. A complex here has one central atom, and is given in its lowest form found, with whatever number of bound waters that has. Ions and ligands are crossed to fill series, so many of these species would really precipitate, polymerise or react further, or form too slowly to be seen, and none of that is considered.", "series": ["Binding of Cl⁻, to give M(III) with 2 × chloride, at a net charge of +1", "Binding of L, with a charge of −1, to give Cr(III) with 2 × L, at a net charge of +1", "Binding of Cl⁻, to give Cr(III) with n × chloride, at a net charge of +3 − n"], "method": {"solvent": "There are two models of the water, both inside a continuum. The fuller one gives each solute 12 explicit outer waters, beyond any that are bound to its centre. The other has no outer waters. The continuum has no hydrogen bonds, and hydrates small or highly charged ions too weakly, so without outer waters a reaction that neutralises charge is often too favourable by many powers of ten.", "structures": "The learned potential OrbMol-v2, with a cheap continuum and corrections from DFT, searched the number of bound waters, the donors, the protons' places, the shape and the conformation. The lowest forms were then relaxed in B3LYP-D4 by PySCF, in C-PCM water with SMD's radii, with def2-SVP on H to F, def2-TZVP on heavier atoms (less the main groups' f functions), and diffuse functions on N, chalcogens and halogens. They were ranked by their free energy in ωB97M-V, the main method, less 8 kJ/mol for each bound water, which is our estimate of its gain from outer waters. The lowest was given outer waters, as were any close second and any likely form with one or two more bound waters, which may last only among outer ones. The lowest of those was then taken, by that method and the potential's vibrations, or by DFT's own where those were in doubt. It's used in every method. The model with no outer waters uses the form from which that cluster was begun, which needn't be its own lowest. Except under its clusters, a species is described below as it is with no outer waters.", "outer_waters": "The learned potential searched about 250 arrangements of the outer waters on that form, and B3LYP-D4 relaxed the whole of the likeliest cluster in which the solute keeps its protons and ligands. Its vibrations are from one-sided differences of DFT's forces, less the potential's estimate of their anharmonic error. A solute X has the chemical potential of X(H₂O)₁₂, less that of (H₂O)₁₂ at a twelfth of the liquid's concentration. One minimum so stands for the liquid's many arrangements. Bound waters may come off as it relaxes, which leaves more than 12 outer ones, and those further ones are subtracted at water's own chemical potential. The solute's conformation isn't searched again among the waters, so it may keep an inner hydrogen bond that they would really open. A free ligand, or an ion with only water's ligands, usually has the mean of two or three independent searches. Any CCSD(T) value with outer waters is ωB97M-V's, plus what CCSD(T) changes in the reaction without them, in which each proton is for this counted as H₃O⁺ less H₂O. There is none if a species has another form among the waters.", "free_energies": "All methods share the terms for nuclear motion: a rigid rotor with B3LYP-D4's unscaled harmonic vibrations, from differences of its forces, with Grimme's free-rotor entropy for modes under about 100 cm⁻¹. Small imaginary wavenumbers, which waters' nearly free turns often give, count as real. The terms include the spin's multiplicity and the symmetry number, which for a complex and its clusters is that of its donors on the nearest ideal polyhedron, halved if it's chiral and its ligand isn't. A linear complex has the whole molecule's, if that is larger. Other forms, conformers and orbital degeneracy aren't counted. Solutes are at 1 mol/L, and water is the pure liquid.", "energies": "Final energies are single points by PySCF, in the def2-TZVPD basis with density fitting, in SMD's continuum of water at 25 °C, with SMD18's radii for Br and I and at least 2 Å for each metal. Elements past Kr have def2's scalar-relativistic core potentials, and there is no other relativity, no spin–orbit coupling and no counterpoise correction. The second continuum is C-PCM, with 1.2 times the van der Waals radii (1.32 Å for H, and at least 2.4 Å for metals) and no surface tensions. The values in a vacuum are on the same structures. There most ions with two or more negative charges don't bind their last electrons, which only the basis holds in. Open shells are unrestricted. Several fillings of the centre's open shell were tried where its levels lie close.", "water": "With outer waters, a water molecule's chemical potential is the step from (H₂O)₁₂ to (H₂O)₁₃, by the means of about 16 searches of each. Without them, it's that of one molecule in the continuum, at 55.34 mol/L.", "properties": "Charges, spins and Wiberg's bond orders are of ωB97M-V's orbitals in SMD, in intrinsic atomic orbitals that are built on the free atoms' Hartree–Fock orbitals. The frontier levels are that calculation's too, where the lowest empty one is often a diffuse state, and the dipole is about the centre of mass.", "tests": "Of 464 species that were searched again with twice the starts, 13 came out over 14 kJ/mol lower with outer waters, which is 2.5 powers of ten in a constant, and 13 as much higher. The largest fall was 25 kJ/mol. Of 925 searches of outer waters on ions that had several, 1 ended over 25 kJ/mol above their middle one, or the lower of two. Such a stray is left out, but wouldn't be noticed in a complex with a ligand, which nearly always has only one. In 189 reactions with no outer waters, ωB97M-V/def2-QZVPPD was 2.9 kJ/mol from the main method on average (4.2% of their free energies' mean size). In 189 reactions with no outer waters, ωB97M-V by Psi4 was 0.9 kJ/mol from the main method on average (1.3% of their free energies' mean size).", "runs": "The runs below include those on rival forms, whose warnings needn't apply to the forms that are used."}, "results": [{"model": "with 12 outer waters", "equation": "[CrCl(H₂O)₅]²⁺ + Cl⁻ ⇌ [CrCl₂(H₂O)₄]⁺ + H₂O", "known_error": "Against 553 binding constants that were measured, or follow from measured constants, ωB97M-V's values with 12 outer waters were 2.5 powers of ten off on average (50% of their mean size), with a mean error of +1.8. The other methods' average misses were: PBE0-D3(BJ) 3.3, r²SCAN-D4 2.9, CCSD(T) 2.5 (on 131). Between like-charged cases that differ only in the ion or the ligand, the 2741 changes were off by 67% of their measured mean size, and 92% of the 1754 of a power of ten or more had the right sign. Within one oxidation state, the 2708 changes were off by 67% of their measured mean size, and 92% of the 1736 of a power of ten or more had the right sign. The check of ωB97M-V, whose marks were 2 powers of ten, 50% and 85%, was missed. For the 270 with a ligand that we class, like this one, as binding by one donor, the mean error was +0.3, with a standard deviation of 1.9. For the 137 with this case's charges, the mean error was +1.3, with a standard deviation of 2.0. For the 16 with this ion, the mean error was +0.8, with a standard deviation of 3.0. For the 39 with this ligand, the mean error was −1.0, with a standard deviation of 2.0.", "scatter": "Independent searches of one solute's outer waters scatter by about 6 kJ/mol, which here is a standard deviation of about 1.5 in the value.", "log₁₀ K of binding": {"ωB97M-V": -0.7, "PBE0-D3(BJ)": -0.9, "r²SCAN-D4": -1.3}, "agreement": "The 3 methods agree in sign, and span 0.6. They share the structures and the model of the water, whose errors aren't in that spread."}, {"model": "with no outer waters", "equation": "[CrCl(H₂O)₅]²⁺ + Cl⁻ ⇌ [CrCl₂(H₂O)₄]⁺ + H₂O", "known_error": "Against 553 binding constants that were measured, or follow from measured constants, ωB97M-V's values with no outer waters were 9.3 powers of ten off on average (185% of their mean size), with a mean error of +9.3. The other methods' average misses were: PBE0-D3(BJ) 10.0, r²SCAN-D4 10.1, LC-ωPBE-D3(BJ) 10.4, CCSD(T) 9.1 (on 188). Between like-charged cases that differ only in the ion or the ligand, the 2741 changes were off by 121% of their measured mean size, and 93% of the 1754 of a power of ten or more had the right sign. Within one oxidation state, the 2708 changes were off by 120% of their measured mean size, and 93% of the 1736 of a power of ten or more had the right sign. The check of ωB97M-V, whose marks were 2 powers of ten, 50% and 85%, was missed. For the 270 with a ligand that we class, like this one, as binding by one donor, the mean error was +6.9, with a standard deviation of 5.1. For the 137 with this case's charges, the mean error was +7.7, with a standard deviation of 4.2. For the 16 with this ion, the mean error was +14.1, with a standard deviation of 9.2. For the 39 with this ligand, the mean error was +8.3, with a standard deviation of 4.2.", "log₁₀ K of binding": {"ωB97M-V": 10.1, "PBE0-D3(BJ)": 11.0, "r²SCAN-D4": 11.2, "LC-ωPBE-D3(BJ)": 10.8}, "agreement": "The 4 methods agree in sign, and span 1.1, or 11% of ωB97M-V's value. They share the structures and the model of the water, whose errors aren't in that spread.", "in_another_continuum": {"ωB97M-V in C-PCM": 11.6}}], "free_energy's_parts_kJ_per_mol": {"ωB97M-V energy in a vacuum": -925.1, "ωB97M-V SMD solvation": 876.3, "B3LYP-D4 nuclear motion, with spin and symmetry": -8.8, "total with no outer waters": -57.6, "ωB97M-V change to the model with outer waters": 61.5, "total with 12 outer waters": 3.9}, "second_search": {"about": "The species were searched again, with twice the starts and other random numbers, and their outer waters once more. The record's other values are the first search's.", "equation": "[CrCl(H₂O)₅]²⁺ + Cl⁻ ⇌ [CrCl₂(H₂O)₄]⁺ + H₂O", "ωB97M-V's log₁₀ K of binding": {"with 12 outer waters": -3.3, "with no outer waters": 9.8}, "ωB97M-V_free_energy_above_the_first_search's_form_with_no_outer_waters_kJ_per_mol": {"[CrCl(H₂O)₅]²⁺": -1.6, "Cl⁻": 0.0, "[CrCl₂(H₂O)₄]⁺": -0.1}}, "species": [{"species": "[CrCl(H₂O)₅]²⁺", "spin": "quartet", "spins_tried": ["quartet"], "ωB97M-V_⟨S²⟩": 3.77, "coordination_number": 6, "shape": "octahedral", "opposite_each_other": ["Cl and H₂O", "H₂O and H₂O", "H₂O and H₂O"], "bonds_to_the_centre": [{"donor": "Cl", "B3LYP-D4_lengths_Å": [2.274], "ωB97M-V_bond_orders": [0.66]}, {"donor": "H₂O", "B3LYP-D4_lengths_Å": [2.004, 2.006, 2.014, 2.015, 2.041], "ωB97M-V_bond_orders": [0.35, 0.35, 0.35, 0.35, 0.29]}], "ωB97M-V_charges_e": {"Cr": 1.52, "Cl": -0.55, "H₂O, on average": 0.21}, "ωB97M-V_spin_on_the_centre": 2.94, "most_positive_proton": {"on": "O", "ωB97M-V_charge_e": 0.454, "B3LYP-D4_bond_length_Å": 0.974}, "ωB97M-V_levels_eV": {"highest filled": -10.667, "lowest empty": -0.612}, "ωB97M-V_dipole_D": 10.46, "ωB97M-V_SMD_solvation_energy_kJ_per_mol": -977.7, "B3LYP-D4_zero_point_energy_kJ_per_mol": 337.2, "symmetry_number": 4, "searched": {"relaxations by the learned potential": 264, "constitutions ranked by DFT": 5, "forms that DFT began to relax": 5}, "its_clusters_with_outer_waters": [{"hydrogen_bonds_given_to_the_outer_waters": 10, "hydrogen_bonds_taken_from_them": 2, "ωB97M-V_charge_on_them_e": 0.82, "B3LYP-D4_bonds_to_the_centre_Å": {"Cl": [2.332], "H₂O": [1.997, 2.0, 2.014, 2.016, 2.027]}, "ωB97M-V_chemical_potential_less_that_with_no_outer_waters_kJ_per_mol": -74.7}]}, {"species": "Cl⁻", "spin": "singlet", "ωB97M-V_most_negative_donor's_charge_e": -1.0, "ωB97M-V_levels_eV": {"highest filled": -8.9, "lowest empty": 2.17}, "ωB97M-V_dipole_D": 0.0, "ωB97M-V_SMD_solvation_energy_kJ_per_mol": -269.7, "B3LYP-D4_zero_point_energy_kJ_per_mol": 0.0, "symmetry_number": 1, "its_clusters_with_outer_waters": [{"hydrogen_bonds_given_to_the_outer_waters": 0, "hydrogen_bonds_taken_from_them": 4, "ωB97M-V_charge_on_them_e": -0.25, "ωB97M-V_chemical_potential_less_that_with_no_outer_waters_kJ_per_mol": -32.2}, {"hydrogen_bonds_given_to_the_outer_waters": 0, "hydrogen_bonds_taken_from_them": 4, "ωB97M-V_charge_on_them_e": -0.27, "ωB97M-V_chemical_potential_less_that_with_no_outer_waters_kJ_per_mol": -30.5}, {"hydrogen_bonds_given_to_the_outer_waters": 0, "hydrogen_bonds_taken_from_them": 4, "ωB97M-V_charge_on_them_e": -0.26, "ωB97M-V_chemical_potential_less_that_with_no_outer_waters_kJ_per_mol": -31.9}]}, {"species": "[CrCl₂(H₂O)₄]⁺", "spin": "quartet", "spins_tried": ["quartet"], "ωB97M-V_⟨S²⟩": 3.774, "coordination_number": 6, "shape": "octahedral", "opposite_each_other": ["Cl and Cl", "H₂O and H₂O", "H₂O and H₂O"], "bonds_to_the_centre": [{"donor": "Cl", "B3LYP-D4_lengths_Å": [2.305, 2.306], "ωB97M-V_bond_orders": [0.56, 0.56]}, {"donor": "H₂O", "B3LYP-D4_lengths_Å": [2.029, 2.031, 2.031, 2.034], "ωB97M-V_bond_orders": [0.34, 0.34, 0.33, 0.33]}], "ωB97M-V_charges_e": {"Cr": 1.42, "Cl, on average": -0.59, "H₂O, on average": 0.19}, "ωB97M-V_spin_on_the_centre": 2.93, "most_positive_proton": {"on": "O", "ωB97M-V_charge_e": 0.446, "B3LYP-D4_bond_length_Å": 0.974}, "ωB97M-V_levels_eV": {"highest filled": -10.421, "lowest empty": -0.655}, "ωB97M-V_dipole_D": 3.34, "ωB97M-V_SMD_solvation_energy_kJ_per_mol": -340.3, "B3LYP-D4_zero_point_energy_kJ_per_mol": 270.8, "symmetry_number": 8, "searched": {"relaxations by the learned potential": 264, "constitutions ranked by DFT": 7, "forms that DFT began to relax": 6}, "B3LYP-D4_harmonic_wavenumbers_cm⁻¹": "56 91 116 118 129 150 156 166 172 191 196 205 211 275 353 360 406 420 429 459 499 508 510 672 690 692 740 1577 1578 1581 1585 3708 3710 3712 3716 3781 3782 3784 3785", "B3LYP-D4_atoms_Å": "Cr 0.000 0.000 0.000; Cl 0.367 -2.104 -0.866; Cl -0.381 2.105 0.859; O -1.929 -0.083 -0.639; O 1.924 0.081 0.637; O -0.565 -0.818 1.771; O 0.499 0.829 -1.786; H -2.563 0.490 -0.172; H 2.328 0.964 0.714; H -0.447 -0.259 2.559; H 1.090 0.312 -2.362; H -2.334 -0.968 -0.673; H 0.857 1.734 -1.763; H -0.191 -1.689 1.993; H 2.569 -0.476 0.164", "its_clusters_with_outer_waters": [{"hydrogen_bonds_given_to_the_outer_waters": 8, "hydrogen_bonds_taken_from_them": 4, "ωB97M-V_charge_on_them_e": 0.59, "B3LYP-D4_bonds_to_the_centre_Å": {"Cl": [2.368, 2.37], "H₂O": [1.98, 2.001, 2.012, 2.026]}, "ωB97M-V_chemical_potential_less_that_with_no_outer_waters_kJ_per_mol": -53.7}], "the_first_cluster's_B3LYP-D4_atoms_Å": "Cr 0.000 0.000 0.000; Cl 0.331 -2.212 -0.785; Cl -0.246 2.228 0.764; O -1.990 -0.206 -0.052; O 2.006 0.275 0.082; O -0.026 -0.659 1.867; O -0.060 0.605 -1.918; H -2.449 -0.327 0.838; H 2.319 0.934 0.756; H 0.653 -0.306 2.517; H 0.667 0.233 -2.491; H -2.352 -0.885 -0.685; H -0.129 1.581 -2.112; H -0.061 -1.637 2.032; H 2.543 -0.549 0.235; O -0.669 0.470 5.117; H -0.759 0.586 6.074; H -1.082 -0.406 4.910; O -3.217 -0.372 2.281; H -2.972 0.508 2.657; H -2.796 -1.003 2.906; O 1.661 0.170 3.697; H 2.078 0.966 3.304; H 0.962 0.449 4.331; O 1.849 -0.586 -3.358; H 2.730 -0.220 -3.177; H 1.846 -1.447 -2.906; O 2.849 2.014 1.996; H 3.800 2.200 2.044; H 2.421 2.878 1.882; O -2.200 1.985 3.342; H -1.586 2.143 2.599; H -1.647 1.538 4.024; O -1.847 -1.874 4.246; H -2.325 -2.435 4.876; H -1.181 -2.458 3.814; O 2.654 -2.421 3.262; H 2.397 -1.506 3.511; H 2.970 -2.335 2.338; O 3.278 -2.056 0.532; H 2.673 -2.630 0.028; H 4.159 -2.209 0.154; O -0.339 3.229 -2.340; H 0.417 3.650 -2.779; H -0.283 3.519 -1.412; O 0.094 -3.167 2.796; H 1.060 -3.047 3.001; H 0.023 -3.947 2.226; O -2.802 -2.078 -1.787; H -1.931 -2.478 -1.955; H -3.075 -1.709 -2.643"}], "run_times": ["a search by a learned potential (OrbMol-v2, with a cheap continuum), with single points by B3LYP-D4 in C-PCM water in PySCF, 3 runs (3 to 17 atoms): 18 to 97 s each on 8 vCPUs (AMD EPYC, Intel Xeon).", "relaxation of the likeliest forms by B3LYP-D4 in C-PCM water, in PySCF, 4 runs (15 to 17 atoms): 350 to 610 s each on 8 vCPUs (AMD EPYC, Intel Xeon).", "a search by a learned potential (OrbMol-v2, with a cheap continuum), with single points and forces by B3LYP-D4 in C-PCM water in PySCF, 2 runs (15 to 17 atoms): 166 to 194 s each on 8 vCPUs (AMD EPYC).", "relaxation of the likeliest forms by B3LYP-D4 in C-PCM water, in PySCF (3 atoms): 17 s on 4 vCPUs (AMD EPYC).", "vibrations by B3LYP-D4 in C-PCM water, in PySCF (3 atoms): 5 s on 4 vCPUs (AMD EPYC).", "def2-TZVPD single points in PySCF, in four functionals in SMD water, and in ωB97M-V also in C-PCM and a vacuum, 17 runs (1 to 17 atoms): 9 to 477 s each on 4 vCPUs (AMD EPYC, Intel Xeon).", "vibrations by B3LYP-D4 in C-PCM water, in PySCF, 4 runs (15 to 17 atoms): 217 to 336 s each on 16 vCPUs (AMD EPYC).", "a search of outer waters by a learned potential (OrbMol-v2, with a cheap continuum), 8 runs (37 to 53 atoms): 419 to 955 s each on 32 vCPUs (AMD EPYC, Intel Xeon).", "relaxation with outer waters by B3LYP-D4 in C-PCM water, in PySCF, 8 runs (37 to 53 atoms): 214 to 1,356 s each on 16 vCPUs (AMD EPYC, Intel Xeon).", "vibrations with outer waters by B3LYP-D4 in C-PCM water, in PySCF, 16 runs (37 to 53 atoms): 642 to 1,847 s each on 32 vCPUs (AMD EPYC, Intel Xeon).", "def2-TZVPD single points in PySCF, in three functionals in SMD water, 4 runs (51 to 53 atoms): 1,373 to 1,610 s each on 16 vCPUs (AMD EPYC, Intel Xeon).", "single point by B3LYP-D4 in C-PCM water, in PySCF (1 atoms): 11 s on 4 vCPUs (AMD EPYC).", "def2-TZVPD single points in PySCF, in three functionals in SMD water, 4 runs (37 atoms): 501 to 639 s each on 8 vCPUs (AMD EPYC, Intel Xeon).", "a search by a learned potential (OrbMol-v2, with a cheap continuum), with single points by B3LYP-D4 in C-PCM water in PySCF, 2 runs (15 to 17 atoms): 101 to 131 s each on 16 vCPUs (AMD EPYC).", "a search by a learned potential (OrbMol-v2, with a cheap continuum), with single points and forces by B3LYP-D4 in C-PCM water in PySCF, 2 runs (15 to 17 atoms): 104 to 150 s each on 16 vCPUs (AMD EPYC, Intel Xeon)."]}